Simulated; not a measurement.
{"material": "amorphous HfSiO₄", "defect": "C in place of Si", "method": "These results are calculated by density functional theory, in the hybrid HSE06 unless a key names another functional. The film is modelled by 6 periodic cells, with no surface, which were chosen from 8 for a low energy, a wide gap and few dangling bonds. First the learned potential PET-MAD-S 1.6 quenched them from the melt at about 70 K/ps, with springs to keep hot anions from pairing. r²SCAN then aged each by keeping whichever of over 100 local disturbances lowered it, and r²SCAN+rVV10 relaxed it to zero stress. Plain r²SCAN then relaxed its atoms once more. Each site is a random Si atom of a cell. The film only relaxes about the defect, and isn't melted or annealed with it, so an impurity that was there during growth may be bonded otherwise. Our plane-wave PAW DFT code relaxed each charge at fixed volume and spin, first in r²SCAN (500 eV) from distorted starts and from the neighbouring charges' structures, and then in HSE06 (450 eV) from the best of those, at Γ. Spin–orbit coupling and zero-point motion are left out. Charged cells have Kumagai and Oba's correction, and vertical levels that of Gake et al., both in our own code, with the film's dielectric constants from perturbation theory in r²SCAN, at Γ in one to three of its cells.", "known_error": "In our tests, mostly on vacancies, H and main-group guests in oxides and nitrides, a site's thermodynamic level in HSE06 moved by 0.05 eV in VASP at the same structures (root mean square), by 0.2 in a cell four times as large, and by 0.2 with 60% more starts, which moved a mean of six sites by 0.1. Most hardly moved, and a few by 1 eV or more. Those starts moved HSE06's vertical levels by 0.4 eV, and formation energies in both HSE06 and r²SCAN by 0.2, apart from two sites in Si₃N₄. Where we compared them, HSE06's gaps of such cells lay from about 1.5 eV under measured ones (SiO₂ and AlN) to about 1 over (Nb₂O₅), so whether a level near an edge is in a real film's gap isn't settled.", "check_against_measurements": "In HSE06, eleven vertical levels in amorphous oxides were 0.9 eV from measured absorption, photoemission and detrapping energies (root mean square), which misses our bar of 0.6, though an absorption also has the attraction that these leave out. The error in a change was 1.2 eV, against 2.1 for predicting none. HSE06's thermodynamic levels in two silicate glasses failed against redox potentials in melts: under 80% of pairs were in order, and changes were worse than predicting none. A melt compensates each charge and these cells don't, and the errors follow the defect's charge, by about 1 eV for each unit.", "definitions": "A level is the Fermi level at which two relaxed charges are equal in energy, whatever barrier lies between them. A vertical level keeps the atoms of its first charge, and has no attraction between electron and hole. Each method's edges are its own highest filled and lowest empty levels of the same cell with nothing added. They can be tail states, and they and the film's own traps can lie on the miscoordinated atoms that a fast quench leaves. U is the level at which a charge gains an electron less that at which it loses one. It is given only at sites where every carrier is on or beside the defect, and the spin on the C changes in both steps with no bond between anions made or broken, so its mean needn't be the difference of the mean levels. A carrier counts as spread if under about half of it lies in a sphere of 15 atoms' volume. So small a cell can't hold a shallow, hydrogen-like state. A state with no unpaired electron is spin-restricted. Each method has its own state of each charge, which is the lowest that it found, except that one with a spread carrier has to be 0.7 eV lower to count, and one with a carrier trapped elsewhere 0.5 eV. Charges that weren't tried can be lower, as the film itself can trap further carriers. A bond is any contact within 0.45 Å of the covalent radii's sum that no third atom bridges at over 80°. Formation energies have the Fermi level at the method's own valence edge, and exchange atoms with graphite and Si. They leave out what the glass itself gained, where undoing the defect shows a gain. If the C held all the change, its formal valence would be the charge plus 4. An atom's spin or share is that in its Voronoi cell.", "charges_tried": ["+1", "0", "−1", "−2"], "site": "2 of 6", "place_angstrom": [1.81, 6.64, 3.36], "bonds_of_the_Si_that_was_there_in_r2scan": "O at 1.59, O at 1.61, O at 1.61, O at 1.67 Å", "the_host_cells_atoms_by_number_of_bonds_in_r2scan": {"Hf": {"5": 3, "6": 8, "7": 5, "8": 2}, "O": {"2": 35, "3": 32, "4": 5}, "Si": {"4": 18}}, "structure_before_relaxing_made_from_the_r2scan_host": {"lattice_angstrom": [[11.216, -0.168, -0.146], [-0.168, 11.274, -0.493], [-0.139, -0.49, 11.715]], "positions_angstrom": {"Hf1": [1.93, 1.25, 8.39], "Hf2": [2.91, 9.06, 1.54], "Hf3": [10.09, 8.39, 4.92], "Hf4": [0.16, 4.84, 1.02], "Hf5": [9.53, 5.81, 10.0], "Hf6": [2.87, 10.13, 9.76], "Hf7": [6.29, 4.38, 2.33], "Hf8": [3.73, 6.86, 9.02], "Hf9": [10.75, 9.46, 1.72], "Hf10": [5.75, 0.67, 1.84], "Hf11": [1.45, 8.65, 7.02], "Hf12": [9.83, 2.53, 3.53], "Hf13": [9.43, 9.12, 8.58], "Hf14": [6.83, 5.53, 8.17], "Hf15": [1.08, 7.36, 10.75], "Hf16": [6.08, 7.21, 0.32], "Hf17": [0.97, 0.13, 5.03], "Hf18": [6.47, 8.53, 9.3], "O19": [9.74, 5.62, 2.14], "O20": [7.27, 0.01, 6.18], "O21": [1.06, 9.47, 5.3], "O22": [1.35, 10.7, 2.19], "O23": [5.61, 6.73, 10.04], "O24": [9.31, 8.12, 2.23], "O25": [11.22, 6.27, -0.28], "O26": [7.49, 9.39, 7.6], "O27": [4.58, 8.04, 1.12], "O28": [2.6, 1.83, 1.89], "O29": [9.45, 2.21, 8.17], "O30": [4.78, 4.81, 3.42], "O31": [7.71, 4.03, 3.76], "O32": [6.89, 4.81, 6.34], "O33": [3.09, 2.79, 7.92], "O34": [0.94, 1.02, 6.74], "O35": [7.64, 3.45, 0.33], "O36": [2.51, 5.75, 4.5], "O37": [10.19, -0.3, 8.95], "O38": [7.93, 9.89, 9.94], "O39": [8.47, 1.25, 4.09], "O40": [7.17, 4.47, 9.86], "O41": [9.7, 3.88, 11.03], "O42": [3.83, 0.64, 9.33], "O43": [7.16, 6.43, 2.04], "O44": [5.62, 9.14, 5.75], "O45": [0.48, 1.97, 9.48], "O46": [6.55, 2.37, 5.43], "O47": [9.89, 2.95, 1.48], "O48": [4.76, 4.96, 8.35], "O49": [11.25, 4.01, 7.08], "O50": [0.69, 6.78, 6.68], "O51": [2.0, 0.77, -0.49], "O52": [8.05, 7.11, 8.97], "O53": [5.71, 2.35, 10.27], "O54": [11.26, 1.35, 3.76], "O55": [1.95, -0.84, 8.53], "O56": [7.51, 0.28, 1.08], "O57": [3.42, 7.96, 6.87], "O58": [9.55, 10.2, 0.39], "O59": [0.28, 7.05, 3.86], "O60": [8.51, 6.8, -0.02], "O61": [8.97, 4.82, 8.13], "O62": [2.76, 0.8, 4.42], "O63": [4.92, 6.66, 5.15], "O64": [4.0, 4.26, 5.93], "O65": [10.4, 7.92, 9.88], "O66": [4.52, 8.95, 9.31], "O67": [2.79, 6.28, 10.58], "O68": [2.41, 8.95, 11.32], "O69": [0.91, 8.43, 1.08], "O70": [9.02, 3.35, 5.86], "O71": [3.8, 10.9, 1.83], "O72": [0.2, 5.91, 9.16], "O73": [5.77, 7.29, 7.58], "O74": [6.1, 0.27, 3.76], "O75": [1.98, 8.13, 9.0], "O76": [10.45, 9.96, 3.64], "O77": [1.57, 5.7, 2.08], "O78": [9.32, 1.36, 10.7], "O79": [4.89, 0.57, -0.14], "O80": [2.42, 5.34, 7.86], "O81": [9.3, 6.49, 4.73], "O82": [10.82, 4.25, 3.93], "O83": [3.54, 2.85, -0.38], "O84": [6.97, 9.04, -0.13], "O85": [8.25, 8.99, 5.14], "O86": [5.72, 2.57, 1.97], "O87": [-0.79, 8.85, 7.06], "O88": [5.74, 5.06, 0.31], "O89": [2.63, 7.98, 3.17], "O90": [1.11, 3.29, 0.37], "Si91": [7.08, 0.92, 4.85], "Si92": [2.23, 2.15, 0.32], "Si93": [10.29, 5.73, 3.76], "Si94": [9.19, 3.06, 0.0], "Si95": [7.47, 3.69, 5.36], "Si96": [4.91, 7.8, 6.26], "Si97": [8.21, -0.95, 0.35], "Si98": [8.7, 6.79, 1.59], "Si99": [3.6, 4.21, 7.48], "Si100": [6.42, 3.61, 10.97], "Si101": [4.05, 5.35, 4.75], "Si102": [7.13, 9.71, 6.02], "Si103": [10.17, 1.27, 9.29], "Si104": [4.61, 1.87, -1.09], "Si105": [2.7, 0.56, 2.85], "Si106": [0.77, 5.55, 7.69], "Si107": [9.69, 3.58, 7.34], "C108": [1.81, 6.64, 3.36]}}, "gap_in_hse06_ev": 6.01, "gap_in_r2scan_ev": 4.84, "levels": [{"charges": "+1/0", "above_valence_edge_in_hse06_ev": 0.9, "below_conduction_edge_in_hse06_ev": 5.11, "above_valence_edge_in_r2scan_ev": 0.23, "notes_on_hse06": ["Here a carrier lies mainly on the film's atoms beyond the defect's first neighbours at charge +1, in a trap that the film has anyway or that the defect made."]}, {"charges": "0/−1", "above_valence_edge_in_hse06_ev": 5.71, "below_conduction_edge_in_hse06_ev": 0.3, "above_valence_edge_in_r2scan_ev": 4.76}, {"charges": "−1/−2", "above_valence_edge_in_hse06_ev": 4.2, "below_conduction_edge_in_hse06_ev": 1.81, "above_valence_edge_in_r2scan_ev": 3.46}, {"charges": "0/−2", "above_valence_edge_in_hse06_ev": 4.95, "below_conduction_edge_in_hse06_ev": 1.06, "above_valence_edge_in_r2scan_ev": 4.11}], "vertical_levels": [{"from_charge": "−1", "to_charge": "0", "above_valence_edge_in_hse06_ev": 3.5, "below_conduction_edge_in_hse06_ev": 2.51}, {"from_charge": "−2", "to_charge": "−1", "above_valence_edge_in_hse06_ev": 1.69, "below_conduction_edge_in_hse06_ev": 4.32}], "u_by_charge_in_hse06_ev": {"−1": -1.51}, "states_in_hse06": [{"charge": "+1", "unpaired_electrons": 1, "carriers": "some trapped elsewhere in the film", "lowest_of_the_charges_tried_at_fermi_levels": "below 0.90 eV", "formation_energy_in_r2scan_ev": 5.01, "correction_included_in_hse06_ev": 0.07, "bonds_of_the_added_C": "O at 1.25, O at 1.26, O at 1.31 Å", "atoms_with_most_spin": [{"atom": "O25", "spin": 0.59, "from_the_added_atom_angstrom": 3.7, "bonds": "Hf at 2.11, Hf at 2.12, Hf at 2.35 Å"}, {"atom": "O69", "spin": 0.34, "from_the_added_atom_angstrom": 3.2, "bonds": "Hf at 2.10, Hf at 2.11, Hf at 2.18 Å"}], "unpaired_electrons_tried_in_either_method": [1], "starts": {"HSE06": 3, "r²SCAN": 11}, "largest_force_ev_per_angstrom": 0.02, "relaxed_positions_of_atoms_that_moved_over_0.15_angstrom": {"Hf4": [0.16, 4.79, 1.31], "Hf9": [10.61, 9.16, 1.95], "Hf12": [9.84, 2.67, 3.61], "Hf16": [5.92, 7.11, 0.24], "Hf17": [0.84, 0.15, 5.11], "O19": [9.54, 5.71, 2.07], "O20": [7.42, -0.05, 6.12], "O22": [1.3, 10.46, 2.25], "O24": [8.85, 8.18, 2.16], "O25": [11.28, 6.33, -0.07], "O28": [2.56, 1.62, 1.93], "O36": [2.56, 5.64, 4.1], "O41": [9.86, 4.0, 11.18], "O43": [6.96, 6.35, 1.93], "O53": [5.75, 2.22, 10.36], "O54": [11.26, 1.5, 3.89], "O56": [7.45, 0.08, 1.17], "O58": [9.55, 10.02, 0.51], "O59": [-0.11, 7.57, 3.46], "O60": [8.39, 6.73, -0.1], "O62": [2.65, 0.67, 4.46], "O64": [3.83, 4.32, 5.86], "O69": [0.83, 8.27, 0.96], "O70": [9.1, 3.44, 5.77], "O71": [3.76, 10.74, 1.92], "O76": [10.3, 9.99, 3.75], "O77": [1.83, 5.82, 2.03], "O78": [9.28, 1.52, 10.66], "O81": [9.5, 6.35, 4.86], "O82": [11.04, 4.52, 3.4], "O85": [8.24, 8.8, 5.27], "O89": [2.67, 7.57, 3.08], "O90": [1.16, 3.3, 0.6], "Si93": [10.32, 5.98, 3.56], "Si97": [8.21, -1.12, 0.46], "Si98": [8.47, 6.8, 1.51], "Si105": [2.63, 0.36, 2.91], "C108": [2.34, 6.37, 3.04]}}, {"charge": "0", "unpaired_electrons": 0, "lowest_of_the_charges_tried_at_fermi_levels": "above 0.90 eV and below 4.95 eV", "formation_energy_in_r2scan_ev": 5.25, "bonds_of_the_added_C": "O at 1.25, O at 1.26, O at 1.31 Å", "unpaired_electrons_tried_in_either_method": [0], "starts": {"HSE06": 1, "r²SCAN": 9}, "largest_force_ev_per_angstrom": 0.035, "relaxed_positions_of_atoms_that_moved_over_0.15_angstrom": {"Hf9": [10.65, 9.18, 1.94], "Hf12": [9.87, 2.67, 3.56], "Hf16": [5.91, 7.15, 0.26], "O19": [9.56, 5.72, 2.03], "O20": [7.43, -0.06, 6.11], "O22": [1.32, 10.57, 2.34], "O24": [8.89, 8.19, 2.13], "O36": [2.56, 5.6, 4.02], "O43": [6.99, 6.37, 1.92], "O54": [11.28, 1.5, 3.86], "O56": [7.47, 0.12, 1.13], "O58": [9.56, 10.06, 0.52], "O59": [-0.1, 7.56, 3.46], "O60": [8.4, 6.74, -0.13], "O64": [3.82, 4.33, 5.84], "O76": [10.32, 9.98, 3.76], "O77": [1.77, 5.84, 1.98], "O81": [9.48, 6.36, 4.81], "O82": [11.02, 4.5, 3.4], "O85": [8.26, 8.8, 5.28], "O89": [2.69, 7.56, 3.04], "O90": [1.11, 3.32, 0.52], "Si93": [10.33, 5.97, 3.53], "Si97": [8.23, -1.11, 0.45], "Si98": [8.49, 6.82, 1.48], "C108": [2.32, 6.36, 2.98]}}, {"charge": "−1", "unpaired_electrons": 1, "carriers": "on or beside the defect", "formation_energy_in_r2scan_ev": 10.0, "correction_included_in_hse06_ev": 0.24, "bonds_of_the_added_C": "O at 1.32, O at 1.32, O at 1.37 Å", "atoms_with_most_spin": [{"atom": "C108", "spin": 0.57}], "unpaired_electrons_tried_in_either_method": [1], "starts": {"HSE06": 1, "r²SCAN": 19}, "largest_force_ev_per_angstrom": 0.024, "relaxed_positions_of_atoms_that_moved_over_0.15_angstrom": {"Hf9": [10.66, 9.17, 1.95], "Hf12": [9.87, 2.69, 3.56], "Hf16": [5.92, 7.14, 0.28], "O19": [9.61, 5.73, 2.04], "O20": [7.41, -0.05, 6.13], "O22": [1.3, 10.59, 2.35], "O24": [8.88, 8.2, 2.13], "O30": [4.96, 4.69, 3.5], "O36": [2.57, 5.65, 4.07], "O40": [7.09, 4.36, 9.77], "O43": [7.01, 6.34, 1.94], "O54": [11.27, 1.51, 3.87], "O56": [7.46, 0.09, 1.14], "O58": [9.57, 10.07, 0.52], "O59": [-0.11, 7.6, 3.48], "O60": [8.41, 6.72, -0.11], "O64": [3.82, 4.32, 5.86], "O76": [10.32, 10.0, 3.77], "O77": [1.66, 5.8, 2.01], "O81": [9.48, 6.39, 4.82], "O82": [10.97, 4.48, 3.52], "O85": [8.25, 8.82, 5.27], "O89": [2.67, 7.61, 2.96], "Si93": [10.36, 5.98, 3.56], "Si97": [8.24, -1.12, 0.45], "Si98": [8.51, 6.8, 1.49], "C108": [2.54, 6.3, 2.86]}}, {"charge": "−2", "unpaired_electrons": 0, "carriers": "on or beside the defect", "lowest_of_the_charges_tried_at_fermi_levels": "above 4.95 eV", "formation_energy_in_r2scan_ev": 13.47, "correction_included_in_hse06_ev": 0.81, "bonds_of_the_added_C": "O at 1.38, O at 1.40, O at 1.41, Si at 1.99 Å", "unpaired_electrons_tried_in_either_method": [0, 2], "starts": {"HSE06": 1, "r²SCAN": 28}, "largest_force_ev_per_angstrom": 0.026, "relaxed_positions_of_atoms_that_moved_over_0.15_angstrom": {"Hf2": [2.77, 8.87, 1.67], "Hf4": [0.17, 4.81, 1.18], "Hf9": [10.61, 9.4, 1.9], "Hf12": [9.89, 2.77, 3.53], "Hf17": [0.84, 0.25, 5.06], "O19": [9.9, 5.99, 1.99], "O20": [7.45, -0.07, 6.1], "O21": [0.97, 9.58, 5.36], "O22": [1.32, 10.61, 2.38], "O24": [8.79, 8.38, 1.96], "O27": [4.53, 7.93, 1.23], "O28": [2.71, 1.65, 1.99], "O36": [2.4, 5.59, 4.17], "O39": [8.54, 1.39, 4.06], "O40": [7.09, 4.37, 9.76], "O43": [7.16, 6.32, 1.93], "O46": [6.69, 2.36, 5.55], "O50": [0.89, 6.85, 6.67], "O51": [1.97, 0.69, -0.36], "O54": [11.32, 1.61, 3.84], "O56": [7.38, 0.12, 1.15], "O59": [-0.23, 8.06, 3.33], "O63": [4.72, 6.77, 5.06], "O64": [3.89, 4.37, 5.82], "O68": [2.56, 8.85, 11.4], "O69": [0.82, 8.55, 0.96], "O70": [9.13, 3.47, 5.78], "O71": [3.8, 10.71, 2.02], "O76": [10.24, 10.23, 3.75], "O77": [1.73, 5.72, 1.98], "O81": [10.06, 6.45, 4.79], "O82": [11.01, 4.45, 3.29], "O85": [8.2, 8.75, 5.21], "O89": [2.35, 7.58, 3.1], "O90": [1.05, 3.14, 0.61], "Si92": [2.2, 2.05, 0.47], "Si93": [10.97, 6.19, 3.46], "Si101": [3.94, 5.42, 4.58], "Si105": [2.72, 0.4, 2.99], "C108": [1.7, 6.37, 3.22]}}]}